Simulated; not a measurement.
{"formula": "BaCuTeO6", "space_group": "P312", "property": "phonon spectrum", "method": {"name": "harmonic phonons by finite displacements in r²SCAN", "program": "The DFT code for the forces and phonopy 4.13 for the interpolation, with our own scripts for the force constants and sums", "known_error": "In our tests of r²SCAN on magnetic insulators, mostly with a U, the highest optical frequency at Γ, without any longitudinal shift, was typically 1% from the measured one and at worst 35% (17 crystals), and the entropy, which lacks the spins' part, up to 22% too low (4)."}, "notes": ["The force constants are from frozen waves at 8 distinct wavevectors, on a superlattice that is at least 10 Å across.", "Its magnetic state has less symmetry than its space group, as has any distortion that comes with it, which can split modes, and where it makes two kinds of one named point, the softer is listed.", "The LO–TO splitting is from Born charges and ε∞ found by perturbation theory with PBEsol+U, on the crystal as relaxed in PBEsol+U, with a U of 7 eV on Cu, so the longitudinal modes and the highest frequency are less sure than the rest.", "The optical frequencies at Γ are without the shift of the longitudinal modes.", "The sums over the modes are given whether or not the crystal survives to each temperature, and leave out anharmonicity, thermal expansion and the spins' part.", "An instability between the calculated wavevectors could be missed, as could a weak one to a uniform strain.", "The Debye temperature is that of a Debye spectrum with the same mean frequency, and can lie far from the usual one, which rests on the sound waves.", "Wavevectors q are in the reciprocal axes of the conventional cell.", "The values leave out spin–orbit coupling.", "The remaining notes are on the crystal's structure and ground state.", "r²SCAN can choose the wrong magnetic order, or give one to a crystal that really has none."], "caution": "Some of these results are doubtful; see the notes after them.", "values": {"has_imaginary_modes": false, "highest_frequency_cm-1": 698, "optical_frequencies_at_gamma_cm-1": [89, 94, 118, 178, 201, 206, 248, 253, 281, 285, 308, 316, 398, 405, 436, 524, 556, 560, 568, 578, 616, 673, 679, 695], "highest_longitudinal_frequency_at_gamma_cm-1": 696, "frequencies_at_zone_boundary_cm-1": {"L": [42, 73, 82, 102, 120, 136, 183, 197, 202, 242, 245, 268, 282, 319, 333, 391, 409, 464, 539, 549, 565, 585, 585, 614, 665, 682, 689], "M": [53, 66, 88, 103, 115, 135, 186, 192, 223, 244, 251, 255, 287, 325, 338, 401, 421, 453, 540, 548, 562, 574, 589, 615, 666, 685, 696], "A": [55, 58, 75, 78, 99, 148, 175, 201, 201, 251, 255, 275, 289, 308, 316, 405, 407, 438, 525, 558, 558, 583, 585, 635, 670, 676, 693]}, "dispersion_cm-1": {"(ζ, 0, 0)": {"ζ = 0": [0, 0, 0, 90, 101, 118, 180, 201, 207, 248, 268, 281, 287, 309, 319, 404, 414, 437, 531, 556, 561, 573, 578, 616, 673, 682, 695], "ζ = 1/4*": [28, 61, 82, 87, 113, 129, 163, 191, 217, 245, 265, 281, 292, 313, 322, 402, 419, 446, 534, 554, 560, 571, 588, 615, 670, 683, 695], "ζ = 1/2": [53, 66, 88, 103, 115, 135, 186, 192, 223, 244, 251, 255, 287, 325, 338, 401, 421, 453, 540, 548, 562, 574, 589, 615, 666, 685, 696]}, "(ζ, ζ, 0)": {"ζ = 0": [0, 0, 0, 92, 100, 118, 178, 201, 210, 248, 258, 281, 288, 308, 324, 402, 406, 437, 542, 556, 562, 571, 579, 616, 674, 680, 696], "ζ = 1/3*": [62, 71, 100, 111, 120, 140, 170, 185, 207, 231, 251, 274, 303, 321, 330, 396, 424, 452, 535, 547, 570, 576, 589, 613, 669, 684, 693], "ζ = 1/2": [53, 66, 88, 103, 116, 135, 186, 193, 223, 244, 253, 254, 287, 325, 338, 402, 421, 454, 536, 548, 562, 574, 589, 615, 666, 685, 696]}, "(0, 0, ζ)": {"ζ = 0": [0, 0, 0, 89, 94, 151, 178, 203, 206, 253, 257, 281, 285, 309, 317, 401, 405, 437, 524, 556, 560, 578, 579, 627, 673, 680, 695], "ζ = 1/4*": [35, 36, 66, 84, 88, 151, 176, 202, 204, 252, 256, 278, 287, 309, 316, 404, 405, 438, 524, 557, 559, 580, 582, 631, 671, 678, 694], "ζ = 1/2": [55, 58, 75, 78, 99, 148, 175, 201, 201, 251, 255, 275, 289, 308, 316, 405, 407, 438, 525, 558, 558, 583, 585, 635, 670, 676, 693]}}, "density_of_states": {"bin_width_cm-1": 40, "percent_of_modes": [1, 8, 10, 4, 7, 5, 9, 8, 4, 2, 6, 4, 0, 8, 11, 4, 5, 6]}, "mean_frequency_cm-1": 355, "mean_frequency_by_element_cm-1": {"Ba": 92, "Cu": 287, "Te": 234, "O": 429}, "debye_temperature_of_the_mean_frequency_K": 680, "widest_gap_cm-1": 60, "branch_groups": [{"branches": 15, "range_cm-1": [0, 343], "kinetic_energy_percent": {"O": 48, "Ba": 20, "Te": 17, "Cu": 16}}, {"branches": 2, "range_cm-1": [386, 429], "kinetic_energy_percent": {"O": 86}}, {"branches": 1, "range_cm-1": [436, 464], "kinetic_energy_percent": {"O": 94}}, {"branches": 5, "range_cm-1": [524, 598], "kinetic_energy_percent": {"O": 89}}, {"branches": 1, "range_cm-1": [611, 635], "kinetic_energy_percent": {"O": 88, "Te": 11}}, {"branches": 3, "range_cm-1": [665, 698], "kinetic_energy_percent": {"O": 94}}], "zero_point_energy_meV_per_atom": 65.9, "vibrational_free_energy_meV_per_atom": {"50 K": 66, "100 K": 64, "200 K": 53, "298 K": 35, "600 K": -56, "1000 K": -231}, "vibrational_entropy_J_per_K_mol_atoms": {"50 K": 2.0, "100 K": 6.1, "200 K": 14.1, "298 K": 20.9, "600 K": 35.9, "1000 K": 48.0}, "isochoric_heat_capacity_J_per_K_mol_atoms": {"50 K": 3.7, "100 K": 8.3, "200 K": 15.1, "298 K": 19.0, "600 K": 23.1, "1000 K": 24.2}, "isochoric_specific_heat_at_298_K_J_per_g_K": 0.403, "mean_on_site_force_constant_N_per_m": {"Ba": 82, "Cu": 394, "Te": 643, "O": 207}, "rms_displacement_along_one_axis_at_298_K_Å": null, "rms_displacement_along_one_axis_at_0_K_Å": null, "rms_displacement_by_axis_at_298_K_Å": null}, "structure": {"cell": {"a": 5.13, "c": 5.817}, "sites": [["Ba", "1a", 0, 0, 0], ["Cu", "1d", "1/3", "2/3", 0.5], ["Te", "1f", "2/3", "1/3", 0.5], ["O", "6l", 0.386, 0.0019, 0.688]], "relaxed_in": "r²SCAN", "starting_structure": "a calculated one from the Alexandria database"}, "ground_state": {"method": "r²SCAN", "program": "dft", "energy_above_hull_meV_per_atom": 67, "magnetic_order": "antiferromagnetic"}, "notes_on_the_results": {"notes": ["No mode is imaginary at the wavevectors that were calculated. Between them the interpolation dips to 9i cm⁻¹ in a few modes, which is probably its own error. Calculated directly at q = (1/8, 0, 0), where it gave 9i, the lowest mode is 18 cm⁻¹.", "The zone's boundary is listed only where a wave doubles the cell. The softest mode there has 47% of its kinetic energy on Ba, 22% on O and 21% on Te, and moves the atoms mostly perpendicular to c.", "The displacements are unsettled and may be far off, and the sums at 50 to 200 K are less sure than the rest, since they rest on the longest waves, which the interpolation makes too soft.", "The forces are those of its calculated antiferromagnetic order at 0 K.", "The dispersion's lines are in the reciprocal axes of the conventional cell, and run from Γ up to the wave that doubles the primitive cell. A point with * is interpolated, which is least sure for the lowest branches, and can make a real mode imaginary. At ζ = 0 the longitudinal modes have their shift for that direction. The moments make some equivalent directions unlike. Each line is only one of those, and its indices don't say which. Here the interpolation may well make the lowest modes too soft.", "The remaining notes are on the crystal's structure and ground state.", "A distortion to a lower symmetry strains the crystal by up to 2.1% and shifts atoms by up to 0.09 Å, which is averaged out in the structure that is given.", "Without a U, the gap in r²SCAN of a compound with moments on an open d shell can be several times too narrow."]}, "run_times": {"this_property": ["r²SCAN single point, 272 runs (spin-polarised): from 14 s (18 atoms, 192 k-points) to 7.3 min (144 atoms, 24 k-points) on 16 vCPUs, summing to 5.1 h.", "PBEsol+U single point, 12 runs (18 atoms, spin-polarised): from 18 s (24 k-points, light settings) to 68 s (36 k-points) on 4 vCPUs (Intel Xeon), summing to 6.9 min.", "PBEsol+U single point, 2 runs (18 atoms, spin-polarised): 27 s (150 k-points) and 31 s (192 k-points) on 16 vCPUs (AMD EPYC).", "PBEsol+U search for the lowest filling of the orbitals, 2 runs (18 atoms, 12 k-points, spin-polarised, light settings): 23 to 28 s each on 4 vCPUs (Intel Xeon).", "PBEsol+U relaxation (18 atoms, 72 k-points, spin-polarised, 7 steps): 36 s on 16 vCPUs (AMD EPYC).", "PBEsol+U single point with band energies, 3 runs (18 atoms, 150 k-points, spin-polarised): from 30 s (bands at 45 k-points) to 73 s (bands at 246 k-points) on 16 vCPUs (AMD EPYC), summing to 2.3 min.", "PBEsol+U DFPT permittivity and Born charges with their ground state (18 atoms, 150 k-points, 600-point k-mesh for the field's response in a reduced basis, spin-polarised): 11 min on 32 vCPUs (Intel Xeon).", "phonopy, phonon spectrum and thermal properties from given force constants (9 atoms): 6 s on 4 vCPUs (AMD EPYC).", "phonopy, phonon density of states from given force constants (9 atoms): 3 s on 4 vCPUs (AMD EPYC).", "phonopy, phonon dispersion from given force constants (9 atoms): 1 s on 4 vCPUs (AMD EPYC).", "Together these used 88 vCPU-hours."]}}